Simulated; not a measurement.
{"formula": "CaGa2Se2S2", "space_group": "Cccm", "property": "Bader charges", "method": {"name": "r²SCAN, with Bader's analysis of the density", "program": "our DFT code", "known_error": "In our tests on over 100 crystals, our DFT code's and VASP's mean charges of an element differed by 0.01 e in the median, and by about 0.3 e at most, in perchlorates, where our DFT code's match a calculation with all the electrons."}, "notes": ["A Bader charge is not an oxidation state: in a salt it's usually smaller, and in an alloy it also counts how the atoms share the space.", "Our own script averages the atoms' charges, and gives any maximum of the density on a bond between two like atoms of a non-metal or metalloid to those atoms.", "The remaining notes are on the crystal's structure and ground state.", "The gap in r²SCAN is typically 20 to 30% too narrow, by our tests."], "values": {"mean_charges_e": {"Ca": 1.57, "Ga": 1.2, "Se": -0.95, "S": -1.04}, "mean_basin_volumes_Å3": {"Ca": 14.9, "Ga": 12.6, "Se": 32.5, "S": 30.2}}, "structure": {"cell": {"a": 6.151, "b": 10.513, "c": 10.366}, "sites": [["Ca", "4a", 0, 0, 0.25], ["Ga", "8l", 0.0088, 0.2627, 0], ["Se", "8l", 0.2326, 0.9226, 0], ["S", "8k", 0.25, 0.25, 0.168]], "relaxed_in": "r²SCAN", "starting_structure": "a calculated one, made by putting other elements into a structure from the Materials Project or the Crystallography Open Database and relaxing it with the learned potential PET-OMat"}, "ground_state": {"method": "r²SCAN", "program": "our DFT code", "energy_above_hull_meV_per_atom": 27, "magnetic_order": "none"}, "run_times": {"this_property": ["Our DFT code, r²SCAN single point with Bader charges (14 atoms, 108 k-points): 59 s on 4 vCPUs (Intel Xeon)."]}}